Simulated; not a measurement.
{"formula": "Rb2SnI5", "space_group": "Cm", "property": "relaxed structure and formation energy", "method": {"name": "r²SCAN+rVV10", "program": "our DFT code"}, "notes": ["A learned potential took the relaxation's first steps, and DFT finished it. No distortion of lower symmetry was looked for, except any that an order of spins or orbitals brings, so the crystal may be unstable against one.", "The values with spin–orbit coupling rest on a further run, with no atom moved. All the others leave it out. In our tests on six compounds, our DFT code and VASP differed by 0.01 eV per atom on average in the coupling's effect on the formation energy.", "The hull is built from a list of measured and predicted phases of these elements, in the same method. Most of those were relaxed by a learned potential and then loosely by DFT, which in a few left the potential's cell as it was.", "The states at the Fermi level are averaged over about 0.1 eV.", "A label such as I1 counts that element's sites, in the structure's order.", "The formation energy is relative to bcc Rb, grey Sn and solid I₂.", "Our list of phases has no other structure of this formula, so none was compared."], "caution": "Some of these results are doubtful; see the notes after them.", "structure": {"cell": {"a": 10.38, "b": 12.604, "c": 7.226, "beta": 124.07}, "sites": [["Rb", "4b", 0, 0.2385, 0], ["Sn", "2a", 0.4157, 0, 0.4506], ["I", "2a", 0.1056, 0, 0.342], ["I", "2a", 0.3344, 0, -0.0044], ["I", "2a", 0.7202, 0, 0.8878], ["I", "4b", 0.4234, 0.2419, 0.4461]], "relaxed_in": "r²SCAN+rVV10", "before_relaxation": {"source": "a calculated one from the Alexandria database", "space_group": "Cm", "cell": {"a": 11.394, "b": 14.099, "c": 7.167, "beta": 127.42}, "sites": [["Rb", "4b", 0, 0.2427, 0], ["Sn", "2a", 0.4275, 0, 0.4232], ["I", "2a", 0.1113, 0, 0.2232], ["I", "2a", 0.419, 0, 0.0122], ["I", "2a", 0.7424, 0, 0.8321], ["I", "4b", 0.4178, 0.2222, 0.422]]}}, "values": {"formation_energy_eV_per_atom": -1.014, "energy_above_hull_meV_per_atom": 93, "cohesive_energy_eV_per_atom": 2.56, "band_gap_eV": 0.0, "states_at_fermi_level_per_eV_per_atom": 0.21, "unenhanced_sommerfeld_coefficient_mJ_per_K2_per_mol_of_atoms": 0.51, "density_g_per_cm3": 3.92, "volume_Å3_per_atom": 48.95, "magnetic_order": "none", "formation_energy_with_spin_orbit_eV_per_atom": -1.003, "band_gap_with_spin_orbit_eV": 0.0, "states_at_fermi_level_with_spin_orbit_per_eV_per_atom": 0.22, "dimensions_of_bonding": 3, "is_polar": true, "nearest_neighbours_Å": {"Sn–I": 2.85, "Rb–I": 3.63}, "neighbours": {"Rb": "7 I at 3.63 to 4.34 Å [1 more I at 4.61 Å]", "Sn": "5 I at 2.85 to 3.05 Å [distorted SnI₅ trigonal bipyramid]", "I1": "1 Sn at 2.85 Å, 1 I at 3.47 Å and 2 Rb at 3.65 Å", "I2": "1 Sn at 2.90 Å and 2 Rb at 3.71 Å", "I3": "1 Sn at 2.96 Å, 1 I at 3.47 Å (Sn–I–I 169°) and 4 Rb (2 at 3.94 and 2 at 4.34 Å)", "I4": "1 Sn at 3.05 Å and 3 Rb (1 at 3.63, 1 at 3.72 and 1 at 3.74 Å)"}, "lowest_mixture_of_other_formulas": [{"formula": "Rb2SnI6", "space_group": "P2_1/c", "share_of_atoms": 0.562, "formation_energy_eV_per_atom": -1.016, "structure_is_from": "Alexandria"}, {"formula": "Rb4SnI6", "space_group": "R-3c", "share_of_atoms": 0.229, "formation_energy_eV_per_atom": -1.405, "structure_is_from": "Alexandria"}, {"formula": "RbSnI3", "space_group": "Pnma", "share_of_atoms": 0.208, "formation_energy_eV_per_atom": -1.028, "structure_is_from": "the Materials Project"}], "energy_above_that_mixture_meV_per_atom": 93}, "notes_on_the_results": {"notes": ["The crystal's relaxation moved far from the starting structure.", "No lower state came from starting with parallel or opposed spins.", "In our runs, under 1% of the halogen-rich crystals that began from a measured structure were metals without moments. So the real crystal may distort, split its valences or take moments, and have a gap, though HSE06 seldom opened one in such a metal's own structure."], "on_the_method": {"known_error": "On compounds with a large volume per atom in our tests, it missed measured formation enthalpies by 0.06 eV per atom and volumes by 1.7% on average. Its competing phases and elements may have used any of our builds. Put on one zero, their energies agreed within 0.13 meV per atom in nine of ten, but about one magnetic run in fifty ended in another state."}}, "run_times": {"relaxation_and_ground_state": ["The learned potential PET-MAD, first guess at the structure, which DFT may not use (8 atoms): 17 s on 4 vCPUs (AMD EPYC).", "Our DFT code, r²SCAN+rVV10 single point, 5 runs (8 atoms): from 21 s (48 k-points, light settings) to 36 s (24 k-points, spin-polarised) on 4 vCPUs (Intel Xeon), summing to 2.5 min.", "Our DFT code, r²SCAN+rVV10 single point, 4 runs (16 atoms, spin-polarised, light settings): from 13 s to 31 s (both of those: 24 k-points) on 16 vCPUs (Intel Xeon), summing to 87 s.", "Our DFT code, r²SCAN+rVV10 relaxation, 4 runs (8 atoms): from 22 s (96 k-points, 9 steps) to 81 s (224 k-points, 8 steps) on 16 vCPUs, summing to 4.3 min.", "Our DFT code, r²SCAN+rVV10 single point with band energies (8 atoms, 120 k-points, bands at 180 k-points): 27 s on 16 vCPUs (Intel Xeon).", "Our DFT code, r²SCAN+rVV10 single point with density of states (8 atoms, 60 k-points, 480-point k-mesh for the density of states): 26 s on 16 vCPUs (Intel Xeon).", "Our DFT code, r²SCAN+rVV10+SOC single point with density of states (8 atoms, 60 k-points, 480-point k-mesh for the density of states): 86 s on 16 vCPUs (Intel Xeon).", "Together these used 2.3 vCPU-hours."]}}